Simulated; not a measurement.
{"film": "amorphous silicon oxycarbide with 9% C and no H", "guest": "Cd", "method": "Plane-wave PAW DFT in our DFT code, at Γ, in fixed periodic cells with one added atom of the guest. Many starts were proposed by a learned potential, and r²SCAN found every structure here, with a cutoff of 330 eV, coarse grids and a held total spin. Energies are single points at those structures, with a free spin and the program's search for lower electronic states, in r²SCAN, r²SCAN+rVV10 and PBEsol at 570 eV, and in HSE06 and DD-PBE0 at 510 eV. (The cutoffs are smooth, and the program's warnings quote their upper ends, 10% higher.) Another method may prefer another site, spin or path than r²SCAN's. DD-PBE0 is PBE0 with 1/ε∞ of exact exchange, here 0.39. A full shell with a wide gap was tested for a magnetic state only in r²SCAN. There is no spin–orbit coupling, and no thermal or zero-point term. A cell's highest filled and lowest empty Kohn–Sham levels are given where they lie at the guest, shifted for its images, which can put them outside the gap.", "cells": "The film is modelled by 5 periodic cells, with no surface, which were chosen from 12 for a low energy and a wide gap. Each was built from chosen groups, with no dangling bond, by Wooten, Winer and Weaire's bond switching on our own rough springs, at a chosen 2.3 g/cm³, so its chemistry is assumed, and a deposited film has more defects. The learned potential PET-MAD-S 1.6 then relaxed each, with or without a brief anneal, and kept whichever of 50 or more local disturbances lowered it, and r²SCAN+rVV10 relaxed it to zero stress. This record uses 3 of them.", "check_against_measurements": "We found no measured energy of solution or charge level to check these against. Ten ions' bonds in silica, two silicate glasses and As₂Se₃ were a mean of 3.7% from those in X-ray absorption, and mostly too long, which missed our mark of 3%. The measured ions have compensating charges nearby, which these lack, and six are in a glass of another composition.", "known_errors": "Cells scatter by a median 0.14 eV, and in 10 trials another seed's first search moved the stablest energy by a mean of 0.15 eV (each about 6% of a typical one), and at worst by 0.65 eV. In cells four times as large, 9 energies at charge +1 moved by a mean of 0.02 eV (about 1%), 16 at +2 by 0.10 eV (2%), and 10 at higher charges by 0.25 eV (5%), and at worst by 0.53 eV. About a tenth of charged sites have a potential that is centred away from the guest, and can be further off. VASP's r²SCAN, at the same structures, differed from 21 energies of solution by a mean of 0.04 eV (1.5%). A search twice as hard found a site over 0.1 eV lower for 16 of 81 charges, and ended that much higher for 3. Real films have rarer and deeper sites, and other defects, than a few small cells do, and their density may differ.", "film_alone": {"atoms_in_a_cell": {"Si": 42, "C": 10, "O": 64}, "density_g_per_cm3": 2.38, "r²SCAN_permittivity_at_Γ_as_a_median_of_three_cells": {"static": 4.67, "optical": 2.57}, "gap_at_Γ_eV": {"r²SCAN": 5.34, "r²SCAN+rVV10": 5.29, "PBEsol": 4.69, "HSE06": 6.15, "DD-PBE0": 8.11}}, "definitions": "An energy of solution is that of moving one atom from its own crystal (hcp Cd, relaxed in each semilocal method on a dense mesh), or from the vacuum, to the lowest site found in a cell. Any electrons go to or from the middle of that method's gap. A real contact sets another Fermi level, and each eV higher adds the charge × 1 eV, so a negative energy needn't mean that the metal dissolves. A charge is the whole cell's, and needn't be the guest's oxidation state. Its images are corrected by Kumagai and Oba's scheme. Charges from 0 to +2 were tried. A learned potential relaxed over 100 starts in a cell, in its voids and its bonds, and at each charge r²SCAN relaxed the lowest few and some others. In cell 1 r²SCAN also started from low sites found there for In. The guest replaces no atom, so a slow reaction with the film could end lower. A charge has values only if r²SCAN leaves no loose electron, hole or spin in the film in at least half of the cells, though the film's own bonds may take up or give a pair of electrons. A level under 0 or over the gap lies in a band. Two of the film's atoms count as bonded up to 0.33 Å over their covalent radii's sum, unless both are Si, Ge, B or P and they share two or more N, O or C neighbours. A bond is listed as broken or made only if their distance also changes by over 0.5 Å, and a metal's contacts with metals, Si or Ge aren't listed.", "stablest_charge_at_mid-gap": {"r²SCAN": "0", "r²SCAN+rVV10": "0", "PBEsol": "0", "HSE06": "0", "DD-PBE0": "0"}, "its_mean_energy_of_solution_eV": {"from_its_crystal": {"r²SCAN": 0.94, "r²SCAN+rVV10": 0.91, "PBEsol": 1.14}, "from_the_free_atom": {"r²SCAN": -0.13, "r²SCAN+rVV10": -0.42, "PBEsol": -0.06, "HSE06": 0.06, "DD-PBE0": 0.07}}, "mean_charge_levels_over_the_valence_edge_eV": {"r²SCAN": {"+2/+1": 1.37, "+1/0": 1.92}, "r²SCAN+rVV10": {"+2/+1": 1.41, "+1/0": 1.96}, "PBEsol": {"+2/+1": 1.21, "+1/0": 1.57}, "HSE06": {"+2/+1": 1.86, "+1/0": 2.35}, "DD-PBE0": {"+2/+1": 3.01, "+1/0": 3.56}}, "methods_agree_on": {"the_stablest_charge": true, "the_sign_from_its_crystal": true, "the_sign_from_the_free_atom": false}, "by_charge": {"0": {"mean_from_its_crystal_eV": {"r²SCAN": 0.94, "r²SCAN+rVV10": 0.91, "PBEsol": 1.14}, "mean_from_the_free_atom_eV": {"r²SCAN": -0.13, "r²SCAN+rVV10": -0.42, "PBEsol": -0.06, "HSE06": 0.06, "DD-PBE0": 0.07}, "r²SCAN_lowest_sites": {"cell 1": {"from_its_crystal_eV": 0.94, "film's_bonds_changed": "none", "neighbours_Å": "none (the nearest is O at 3.45)", "guest's_Bader_charge_e": 0.11, "cell's_moment_μB": 0, "highest_filled_level": {"over_the_film's_valence_edge_eV": 2.31, "share_on_the_guest": 0.8}}, "cell 2": {"from_its_crystal_eV": 0.94, "film's_bonds_changed": "none", "neighbours_Å": "none (the nearest is O at 3.61)", "guest's_Bader_charge_e": 0.08, "cell's_moment_μB": 0, "highest_filled_level": {"over_the_film's_valence_edge_eV": 2.01, "share_on_the_guest": 0.85}}, "cell 3": {"film's_bonds_changed": "none", "neighbours_Å": "none (the nearest is O at 3.42)", "guest's_Bader_charge_e": 0.1, "cell's_moment_μB": 0, "highest_filled_level": {"over_the_film's_valence_edge_eV": 2.06, "share_on_the_guest": 0.82}, "atoms_within_3.6_Å_of_the_guest_xyz": "O 1.61 2.63 -1.49; O -0.07 -2.49 2.57"}}}, "+1": {"mean_from_its_crystal_eV": {"r²SCAN": 1.69, "r²SCAN+rVV10": 1.59, "PBEsol": 1.91}, "mean_from_the_free_atom_eV": {"r²SCAN": 0.62, "r²SCAN+rVV10": 0.26, "PBEsol": 0.72, "HSE06": 0.78, "DD-PBE0": 0.56}, "r²SCAN_lowest_sites": {"cell 1": {"from_its_crystal_eV": 1.67, "charge_correction_in_that_eV": 0.35, "film's_bonds_changed": "none", "neighbours_Å": "O 2.42, O 2.50", "guest's_Bader_charge_e": 0.86, "cell's_moment_μB": 1.0, "guest's_Hirshfeld_moment_μB": 0.7, "highest_filled_level": {"over_the_film's_valence_edge_eV": 1.23, "share_on_the_guest": 0.66}, "lowest_empty_level": {"over_the_film's_valence_edge_eV": 2.5, "share_on_the_guest": 0.64}, "atoms_within_3.6_Å_of_the_guest_xyz": "O 2.19 -0.97 0.35; O 1.00 1.39 -1.82; O -1.96 -1.65 -0.87; O -2.71 0.76 -1.31; O 2.72 1.54 0.65; O -0.17 3.17 -0.49; Si -3.21 -0.65 -0.65; O 1.26 -3.02 -0.75; O -3.23 -0.54 0.96; Si 3.29 0.07 0.98; O -1.30 -0.33 -3.23; O -0.22 2.75 2.17; Si 0.94 3.06 -1.65"}, "cell 2": {"from_its_crystal_eV": 1.8, "charge_correction_in_that_eV": 0.34, "film's_bonds_changed": "none", "neighbours_Å": "O 2.38, O 2.49, O 2.67", "guest's_Bader_charge_e": 0.83, "cell's_moment_μB": 1.0, "guest's_Hirshfeld_moment_μB": 0.8, "highest_filled_level": {"over_the_film's_valence_edge_eV": 0.43, "share_on_the_guest": 0.76}, "lowest_empty_level": {"over_the_film's_valence_edge_eV": 1.97, "share_on_the_guest": 0.73}, "atoms_within_3.6_Å_of_the_guest_xyz": "O 0.92 0.78 2.05; O -0.92 -2.07 1.02; O -2.44 -0.06 1.07; O 3.04 -0.08 0.97; Si -2.49 -1.71 1.41; Si 2.52 0.39 2.43"}, "cell 3": {"charge_correction_in_that_eV": 0.33, "film's_bonds_changed": "none", "neighbours_Å": "O 2.63, O 2.64", "guest's_Bader_charge_e": 0.88, "cell's_moment_μB": 1.0, "guest's_Hirshfeld_moment_μB": 0.72, "highest_filled_level": {"over_the_film's_valence_edge_eV": 0.84, "share_on_the_guest": 0.67}, "lowest_empty_level": {"over_the_film's_valence_edge_eV": 2.09, "share_on_the_guest": 0.66}}}}, "+2": {"mean_from_its_crystal_eV": {"r²SCAN": 2.98, "r²SCAN+rVV10": 2.82, "PBEsol": 3.04}, "mean_from_the_free_atom_eV": {"r²SCAN": 1.91, "r²SCAN+rVV10": 1.49, "PBEsol": 1.85, "HSE06": 2.0, "DD-PBE0": 1.61}, "r²SCAN_lowest_sites": {"cell 1": {"from_its_crystal_eV": 2.75, "charge_correction_in_that_eV": 1.38, "film's_bonds_changed": "none", "neighbours_Å": "O 2.29, O 2.30, O 2.38, O 2.45, O 2.52, O 2.62", "guest's_Bader_charge_e": 1.47, "cell's_moment_μB": 0, "lowest_empty_level": {"over_the_film's_valence_edge_eV": 2.04, "share_on_the_guest": 0.52}, "atoms_within_3.6_Å_of_the_guest_xyz": "O -2.06 -0.99 0.24; O 0.82 2.01 -0.77; O 1.92 -0.28 1.39; O 1.01 -2.22 0.23; O -1.37 0.33 -2.10; O 1.99 -0.05 -1.70; Si 1.57 1.46 -2.15; O -2.79 1.39 -0.21; Si 2.46 -1.81 0.94; O -1.05 -2.73 -1.32; Si 0.46 -3.14 -1.04; Si -2.12 -2.59 -0.13; Si -3.36 0.01 0.47; Si -2.55 1.52 -1.81"}, "cell 2": {"from_its_crystal_eV": 3.31, "charge_correction_in_that_eV": 1.29, "film's_bonds_changed": "none", "guest's_Bader_charge_e": 1.46, "cell's_moment_μB": 0, "lowest_empty_level": {"over_the_film's_valence_edge_eV": 1.59, "share_on_the_guest": 0.53}, "atoms_within_3.6_Å_of_the_guest_xyz": "O 0.27 1.91 -1.25; O -0.90 -1.18 -1.77; O 1.70 -1.00 1.21; O -0.55 -2.38 0.42; O 0.64 1.03 2.21; O 1.72 -1.68 -1.17; Si -0.94 -2.74 -1.15; Si 1.98 0.09 2.43; O 2.58 1.76 -0.32; Si 1.88 1.81 -1.78; Si 2.71 -1.63 0.10; O 2.14 0.40 -2.52; O -1.32 3.08 0.40; Si -0.83 3.22 -1.15; O -1.81 1.67 2.58; Si -0.68 -0.87 -3.41"}}}}, "doubts": ["Some of these results are doubtful; see the notes after them."], "notes_on_the_results": {"doubts": ["No lower charge than the stablest was tried."]}, "run_times": ["the guest's starting places, by geometry alone, 3 runs: 10 to 14 s each on 4 vCPUs (AMD EPYC 9755).", "relaxations with a learned potential, and not DFT, 18 runs (117 atoms): 4 to 33 s each on one shared H100.", "relaxations at each charge, in r²SCAN at the searches' cutoff, in our DFT code, 3 runs (117 atoms): 56 to 67 s each on one H100.", "relaxations at each charge, in r²SCAN at the searches' cutoff, in our DFT code, 3 runs (117 atoms): 54 to 107 s each on 4 vCPUs (AMD EPYC 9755).", "single points in r²SCAN, then r²SCAN+rVV10, then PBEsol, with the search for lower states, in our DFT code, 12 runs (116 to 117 atoms): 46 to 340 s each on 8 vCPUs (AMD EPYC, AMD EPYC 9755).", "single points in HSE06, then DD-PBE0, with the search for lower states, in our DFT code, 3 runs (116 atoms): 15 to 24 s each on one H200.", "relaxations of the film with the guest taken out, in r²SCAN at the searches' cutoff, in our DFT code, 3 runs (116 atoms): 125 to 146 s each on 4 vCPUs (AMD EPYC 9755).", "single points in HSE06, then DD-PBE0, with the search for lower states, in our DFT code, 9 runs (117 atoms): 15 to 33 s each on one H100.", "the free atom in r²SCAN, in our DFT code (1 atoms): 21 s on 8 vCPUs (AMD EPYC).", "the free atom in r²SCAN+rVV10, in our DFT code (1 atoms): 33 s on 8 vCPUs (AMD EPYC).", "the free atom in PBEsol, in our DFT code (1 atoms): 8 s on 8 vCPUs (AMD EPYC).", "the free atom in HSE06, in our DFT code (1 atoms): 29 s on 8 vCPUs (AMD EPYC).", "the free atom in DD-PBE0, in our DFT code (1 atoms): 57 s on 8 vCPUs (AMD EPYC 9755).", "the guest's own crystal, relaxed in r²SCAN, in our DFT code (2 atoms): 21 s on 8 vCPUs (AMD EPYC).", "the guest's own crystal, relaxed in r²SCAN+rVV10, in our DFT code (2 atoms): 26 s on 8 vCPUs (AMD EPYC).", "the guest's own crystal, relaxed in PBEsol, in our DFT code (2 atoms): 16 s on 8 vCPUs (AMD EPYC)."]}